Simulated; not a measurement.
{"formula": "Ba5Ti2N6", "space_group": "P-1", "property": "spin–orbit splittings at the band edges", "method": {"name": "r²SCAN with spin–orbit coupling", "program": "dft", "known_error": "In our tests on 11 semiconductors with no atom heavier than tellurium, r²SCAN's split-off energies were typically 5% under the measured ones (in Carrier and Wei, arXiv:cond-mat/0403409), while its gaps are usually too narrow, and its spin splittings have had only one test against measurement (Sakano et al., arXiv:1205.3005)."}, "notes": ["The bands, and so the gap, were made self-consistent with spin–orbit coupling, with no atom moved.", "The crystal has an inversion, which with time reversal keeps every level twofold, so no band's spins are split.", "Coordinates of k are in the reciprocal axes of the conventional cell.", "The remaining notes are on the crystal's structure and ground state.", "The gap in r²SCAN is typically 20 to 30% too narrow, by our tests."], "values": {"r²SCAN_gap_without_the_coupling_eV": 1.82, "r²SCAN_gap_with_the_coupling_eV": 1.82, "valence_top_at": "near k = (−0.04, 0.21, 0.33)", "conduction_bottom_at": "zone-boundary point k = (0.5, 0, 0)", "valence_spin_splitting_meV": 0, "valence_spin_splitting_coefficient_α_eV_Å": 0, "conduction_spin_splitting_meV": 0, "conduction_spin_splitting_coefficient_α_eV_Å": 0}, "structure": {"cell": {"a": 6.546, "b": 9.455, "c": 9.835, "alpha": 106.36, "beta": 101.71, "gamma": 108.93}, "sites": [["Ba", "2i", 0.0369, 0.224, 0.047], ["Ba", "2i", 0.1588, 0.3626, 0.446], ["Ba", "2i", 0.1934, 0.4834, 0.8593], ["Ba", "2i", 0.2071, 0.9464, 0.3973], ["Ba", "2i", 0.4248, 0.0906, 0.8753], ["Ti", "2i", 0.4452, 0.6529, 0.3081], ["Ti", "2i", 0.469, 0.7426, 0.7081], ["N", "2i", 0.2331, 0.7453, 0.795], ["N", "2i", 0.2432, 0.6623, 0.1491], ["N", "2i", 0.2548, 0.1986, 0.6659], ["N", "2i", 0.2632, 0.0665, 0.1767], ["N", "2i", 0.3746, 0.7175, 0.4964], ["N", "2i", 0.4557, 0.4369, 0.2734]], "relaxed_in": "r²SCAN", "starting_structure": "a calculated one from the Materials Project"}, "ground_state": {"method": "r²SCAN", "program": "dft", "energy_above_hull_meV_per_atom": 0, "magnetic_order": "none"}, "notes_on_the_results": {"notes": ["Without the coupling, neither edge is a threefold level that lies clear of the other bands, so no split-off energy is given."]}, "run_times": {"this_property": ["r²SCAN+SOC single point with band energies (26 atoms, 24 k-points, with a search for the band edges over many further k-points): 41 s on 16 vCPUs (AMD EPYC)."]}}